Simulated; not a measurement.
{"formula": "AlSb", "crystal": "AlSb", "space_group": "F-43m", "property": "how much a point defect lowers the lattice thermal conductivity", "of": {"defect": "Ni on Al's site", "site": "4a (0, 0, 0)", "charge": -1, "unpaired_electrons": 2, "masses_amu": {"Ni": 58.7, "Al": 27.0}, "1e20_per_cm3_as_percent_of_the_atoms": 0.3}, "method": {"programs": "VASP 6.6.1, with our own scripts for the relaxations and force constants", "steps": ["The defect's spin and starting structure were taken from a separate search of ours in VASP, among several structures. By that search's energies in r²SCAN+rVV10, set against HSE06's band edges, this is its stable charge for Fermi levels from 0.59 to 1.36 eV above the valence-band top, in a gap of 1.76 eV.", "The aim was to relax it in r²SCAN in supercells of 64 and 216 sites, and in HSE06 and PBEsol in 64, in a uniform background charge, and to take its force constants from moving the nearby atoms by ±0.02 Å, for its scattering of phonons. The runs have a cutoff of 420 eV and one k-point, away from Γ, but for r²SCAN's relaxation in the small supercell, which has 4 symmetric ones."], "sites_in_the_supercells": {"small": 64, "large": 216}}, "no_result": "Its force constants in r²SCAN, in the small supercell, leave one distortion unstable, but relaxing along that gained under 1 meV. So either its well is too flat for these force constants to resolve, or the single k-point has softened it, and no harmonic scattering rates can be given.", "structure": {"host": {"cell_in_Å": {"r²SCAN": {"a": 6.184}, "HSE06": {"a": 6.154}, "PBEsol": {"a": 6.169}}, "sites_in_r²SCAN": [["Al", "4a", 0.0, 0.0, 0.0], ["Sb", "4c", 0.25, 0.25, 0.25]], "starting_structure": "a measured one from the Crystallography Open Database"}}, "notes": ["VASP prints its BRMIX warning once in a charged cell's first, rough run, since that starts from neutral atoms' density. That one is harmless."], "run_times": ["r²SCAN relaxation in VASP, 11 runs (64 atoms): 784 to 5,840 s each on 32 vCPUs (AMD EPYC, Intel Xeon).", "r²SCAN relaxation in VASP, 3 runs (64 atoms): 635 to 800 s each on 16 vCPUs (AMD EPYC, Intel Xeon).", "r²SCAN force constants in VASP, 10 runs (64 atoms): 757 to 4,530 s each on 16 vCPUs (AMD EPYC, Intel Xeon).", "the change in the force constants, and the supercell's stability, 2 runs: 2 s each on 4 vCPUs (AMD EPYC)."]}